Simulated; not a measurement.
{"title": "Diffusion of Li through NiSi₂, by Si vacancies", "series": ["Guests in NiSi₂, on the Si site", "Li in silicides, on a non-metal's site"], "method": "Plane-wave PAW DFT in our DFT code, in a neutral periodic cell of the ideal crystal, of fixed size, at 0 K, with no zero-point energy or spin–orbit coupling. The learned potential PET-MAD-S 1.6 proposed starting structures, and gives none of the values. r²SCAN relaxed them with quicker settings: a 2×2×2 k-mesh, a smearing of 0.2 eV, coarser grids, larger cores for a host's late metals, and plane waves that fade out around 390 eV. r²SCAN's energies are single points at those structures, on a 5×5×5 mesh (interpolated from a coarser one) with that cutoff at 510 eV and a search for lower electronic and magnetic states, and are extrapolated from a smearing of 0.1 eV to none. PBEsol, RPBE and optB86b-vdW gave single points on the coarse mesh, with spin only where r²SCAN has moments and with those structures stretched to each one's own lattice, and take r²SCAN's correction for the mesh.", "search": "The potential found 10 forms and tried 52 paths between them. r²SCAN then made 11 relaxations, screened the saddles that could matter by single points, and made 5 climbing-image elastic bands, from bent starts. No saddle's vibrations were calculated. The search allows one vacancy, within 4.9 Å of the guest, and at most one host atom on a wrong site, so it leaves out clusters of vacancies. This is diffusion through the perfect lattice, while in a real film grain boundaries are often much faster.", "definitions": "The migration barrier is the highest saddle of the lowest path found on which the guest can travel without end, over the defect's lowest form. The pair has to travel as a whole, so the vacancy must also get round the guest, or leave it and come back. A binding energy is positive where the two attract. The activation energies are the highest saddle over the lone guest on its site, with and without the cost of making the vacancy, and hold at low temperature while few guests are paired. But where a vacancy costs less than the binding energy, most guests on these sites are paired in equilibrium, so the one with equilibrium vacancies counts from the pair, and equals the migration barrier. Clusters aren't allowed for. A guest that prefers another sort of site has to pay that difference too. A removed host atom goes to a reservoir at either of two limits. Each is where the host meets that pure element (face-centred cubic Ni; diamond-cubic Si) or, if that comes first, where the other element's vacancies cost nothing. Each method has its own limits, which are named as in r²SCAN. These are outer bounds, which ignore antisites, the host's other compounds and any that the guest would form. A relaxation volume is by how much the defect would swell a free crystal, and directions are on the conventional cell's three axes.", "known_errors": "Against measurements, the main method's activation energies with equilibrium vacancies, taken at a pure element's chemical potential or midway between the two and not at these records' narrower limits, were 51% off on average (2.25 eV, and at worst 101% too high, for Mo in MoSi₂) for 10 cases in TiC, ZrC, NbC, NiAl, MoSi₂, TiSi₂, CoSi₂ and TiN, and 9 were too high. That misses our mark for the values. The other functionals erred alike. The cell's size and the search's limits explain a part. The rest, which wasn't tested, is probably that real samples are off stoichiometry, and diffuse by clusters of defects or along boundaries. So diffusion in a real film may be many decades faster. The barrier wasn't checked apart from the other terms. In tests, a final mesh 1.6 times as dense moved 9 barriers by 0.01 eV on average (0.4% of their size, and 0.03 eV at most), and 21 vacancies' formation energies by 0.03 eV on average (1.4% of their size, and 0.13 eV at most). Cells of twice the size moved 14 barriers by 0.09 eV on average (3.0% of their size, and 0.39 eV at most), and 12 vacancies' formation energies by 0.07 eV on average (2.3% of their size, and 0.29 eV at most). VASP in our DFT code's place moved 7 barriers by 0.01 eV on average (0.3% of their size, and 0.02 eV at most), and 4 vacancies' formation energies by 0.01 eV on average (0.3% of their size, and 0.02 eV at most). The search can miss a lower path or form. Of 53 routes that a test searched again, twice as hard and with other potentials, 4 ended with a saddle or a resting form over 0.1 eV lower, and 2 with one that much higher, by up to 23% of the barrier. Binding energies are less sure in proportion. The denser mesh moved 7 of them by 0.03 eV on average (9% of their size, and 0.06 eV at most), and the larger cells moved 10 by 0.04 eV (10%, and 0.14 eV at most).", "doubts": ["Some of these results are doubtful; see the notes after them."], "host": {"name": "NiSi₂", "structure": "fluorite", "space_group": "Fm-3m (225)", "r²SCAN lattice constants, Å": [5.386, 5.386, 5.386], "r²SCAN bulk modulus, GPa": 161, "supercell": "192 sites, at least 15.23 Å from their images", "formation energy, eV per atom": {"r²SCAN": -0.35, "PBEsol": -0.45, "RPBE": -0.31, "optB86b-vdW": -0.33}, "r²SCAN mean Bader charges, e": {"Ni": -0.97, "Si": 0.49}, "r²SCAN chemical potentials, in eV from the pure elements'": {"Ni-rich (where Si vacancies cost nothing)": {"Ni": -0.71, "Si": -0.17}, "Si-rich": {"Ni": -1.05, "Si": 0.0}}}, "values": {"migration barrier, eV": {"r²SCAN": 1.46, "PBEsol": 1.32, "RPBE": 1.24, "optB86b-vdW": 1.24}, "vacancy's formation energy, eV": {"against pure Si": {"r²SCAN": 0.17, "PBEsol": 0.71, "RPBE": 0.59, "optB86b-vdW": 0.56}, "Ni-rich (where Si vacancies cost nothing)": {"r²SCAN": 0.0, "PBEsol": 0.03, "RPBE": 0.12, "optB86b-vdW": 0.07}, "Si-rich": {"r²SCAN": 0.17, "PBEsol": 0.71, "RPBE": 0.59, "optB86b-vdW": 0.56}}, "activation energy with equilibrium vacancies, eV": {"Ni-rich (where Si vacancies cost nothing)": {"r²SCAN": 1.68, "PBEsol": 1.61, "RPBE": 1.61, "optB86b-vdW": 1.58}, "Si-rich": {"r²SCAN": 1.85, "PBEsol": 2.29, "RPBE": 2.08, "optB86b-vdW": 2.07}}, "binding energy of the lowest pair, eV": {"r²SCAN": -0.22, "PBEsol": -0.25, "RPBE": -0.26, "optB86b-vdW": -0.27}, "activation energy at a fixed concentration of vacancies, eV": {"r²SCAN": 1.68, "PBEsol": 1.58, "RPBE": 1.49, "optB86b-vdW": 1.51}, "r²SCAN binding energy of a pair 4.66 Å apart, eV": -0.22, "the path's highest hop that moves the guest": {"in which": "the guest moves 2.35 Å", "its top over the lowest pair, eV": {"r²SCAN": 0.82, "PBEsol": 0.74, "RPBE": 0.6, "optB86b-vdW": 0.68}}, "directions": "That barrier is for travel in all three dimensions.", "agreement": "r²SCAN, PBEsol, RPBE and optB86b-vdW put the migration barrier from 1.24 to 1.46 eV, a spread of 15% of r²SCAN's value."}, "rates": {"about": "Each is log₁₀ of a rate in s⁻¹, as ν exp(−E/kT) with that functional's energy. ν is 6.1 THz, the frequency in a sine-shaped well of the limiting hop's r²SCAN height, length and mass. That leaves out the entropy and the number of equivalent hops, which can add two or more decades, and an error of 0.1 eV is 0.75 decades at 400 °C.", "one pair's passages over the highest saddle": {"100 °C": {"r²SCAN": -6.9, "PBEsol": -5.1, "RPBE": -3.9, "optB86b-vdW": -3.9}, "400 °C": {"r²SCAN": 1.9, "PBEsol": 2.9, "RPBE": 3.5, "optB86b-vdW": 3.5}, "800 °C": {"r²SCAN": 5.9, "PBEsol": 6.6, "RPBE": 7.0, "optB86b-vdW": 7.0}}}, "the lowest form, in r²SCAN": {"form": "The guest is on a site of Si, 0.0 Å from its centre. Empty site: Si (4.7 Å from the guest).", "guest's nearest atoms' distances, Å": {"Ni": [2.43, 2.43, 2.43, 2.44], "Si": [2.63, 2.63, 2.63, 2.64, 2.64, 2.64]}, "guest's Bader charge, e": 0.83, "guest's Bader volume, Å³": 2.9, "guest's moment, μB": 0.0, "relaxation volume, Å³": -13.2, "atoms around the guest (x y z from it, Å)": "Ni -1.40 1.40 1.40; Ni 1.40 1.40 -1.40; Ni 1.40 -1.40 1.40; Ni -1.41 -1.41 -1.41; Si 0.00 -2.63 0.00; Si 0.00 0.00 -2.63; Si -2.63 0.00 0.00; Si 0.02 0.02 2.64; Si 2.64 0.02 0.02; Si 0.02 2.64 0.02"}, "the highest saddle, in r²SCAN": {"on a hop in which": "an atom of Si moves 2.47 Å", "that atom's nearest atoms' distances, Å": {"Ni": [2.12, 2.16], "Si": [2.67], "Li": [2.74]}, "guest's nearest atoms' distances, Å": {"Ni": [2.44, 2.44, 2.45, 2.49], "Si": [2.6, 2.62, 2.65, 2.66, 2.68, 2.74]}, "guest's Bader charge, e": 0.84, "guest's Bader volume, Å³": 3.0, "guest's moment, μB": 0.0, "relaxation volume, Å³": -9.4, "atoms around the guest (x y z from it, Å)": "Ni 1.32 -1.41 1.49; Ni 1.24 1.42 -1.55; Ni -1.46 -1.41 -1.38; Ni -1.48 1.41 1.42; Si -0.02 -2.60 0.03; Si -0.04 2.62 0.00; Si -0.04 0.02 2.65; Si -0.07 -0.03 -2.66; Si -2.68 -0.01 0.02; Si 2.33 1.42 0.27"}, "path": {"about": "Energies here are r²SCAN's with the quicker settings, over form A, which is the lowest with the final ones. These hops can be repeated without end, and each round advances the guest by 1.9 Å along [1 -1 0] on average.", "forms": {"A": {"energy, eV": 0.0, "form": "The guest is on a site of Si, 0.0 Å from its centre. Empty site: Si (4.7 Å from the guest)."}, "B": {"energy, eV": 0.16, "form": "The guest is on a site of Si, 0.01 Å from its centre. Empty site: Si (3.8 Å from the guest)."}, "C": {"energy, eV": 0.52, "form": "The guest is on a site of Si, 0.17 Å from its centre. Empty site: Si (2.5 Å from the guest)."}}, "hops": [{"from": "A", "to": "B", "in which": "an atom of Si moves 2.49 Å", "top, eV": 1.43}, {"from": "B", "to": "C", "in which": "an atom of Si moves 2.47 Å", "top, eV": 1.46}, {"from": "C", "to": "C", "in which": "the guest moves 2.35 Å", "top, eV": 0.85}, {"from": "C", "to": "B", "in which": "an atom of Si moves 2.47 Å", "top, eV": 1.46}, {"from": "B", "to": "A", "in which": "an atom of Si moves 2.49 Å", "top, eV": 1.43}]}, "notes_on_the_results": {"doubts": ["In r²SCAN the guest and a vacancy on the Si sites still repel by 0.22 eV when 4.66 Å apart. If that comes from the cell's size, that site's solution, binding and activation energies are off by up to as much.", "A host atom's hop limits the path, and atoms can take wrong sites well under its top. Cycles with two host atoms on wrong sites weren't tried, so the barrier is an upper bound."]}, "run_times": ["r²SCAN relaxation of the perfect supercell, in our DFT code (192 atoms): 103 s on 16 vCPUs (AMD EPYC).", "r²SCAN single points at the full cutoff, on the fine mesh with a search for lower electronic states, and on the coarse mesh, in our DFT code, 9 runs (191 to 192 atoms): 63 to 90 s each on one H100.", "single points in PBEsol, RPBE, optB86b-vdW, in our DFT code, 4 runs (191 to 192 atoms): 12 to 53 s each on one H100.", "relaxations of a reference crystal or molecule in each functional, in our DFT code, 8 runs (1 to 8 atoms): 4 to 19 s each on 8 vCPUs (AMD EPYC).", "a search for forms and paths with the learned potential PET-MAD-S 1.6, which only proposes structures (191 atoms): 1,384 s on 16 vCPUs (AMD EPYC).", "a stretch of the search for the lowest path, which is many r²SCAN relaxations and elastic bands, in our DFT code (191 atoms): 112 s on one H100.", "a search for single sites' forms with the learned potential PET-MAD-S 1.6, which only proposes structures, 2 runs (191 to 192 atoms): 219 to 417 s each on 8 vCPUs (AMD EPYC, Intel Xeon).", "r²SCAN relaxations of one site, in our DFT code, 2 runs (191 to 192 atoms): 135 to 251 s each on 8 vCPUs (AMD EPYC, AMD EPYC 9755)."]}